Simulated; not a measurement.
{"formula": "Sr2CoUO6", "space_group": "P2_1/c", "property": "orbital make-up of the electronic states", "method": {"name": "r²SCAN+U (U = 2.3 eV on Co and 1 eV on uranium), with Löwdin's projections of the states", "program": "dft", "known_error": "We haven't tested it with a U on an f shell, and without a U another choice of orbitals often changes a share by 10 to 60% of itself, and typically moves a centre by 0.1 eV, or by 0.3 for an early metal's d and 0.7 for a metal's p."}, "notes": ["The DFT code projects the states on free atoms' orbitals, made orthogonal by Löwdin's method, and our own script averages over energy, so counts and shares are approximate.", "A shell's centre is the mean energy of the middle 80% of its filled states, over all its element's atoms, and its marks are the means around their 10% and 90% points. Its count includes its share of the bonds, so a formally empty shell has one too.", "What a shell has below the lowest energy that is counted, as in the 2s bands of N, O and F, is left out, so its count can be short.", "Energies are from the valence-band top, and states are counted down to −12 eV. A shell may have gaps between its marks, so its centre is a mean and needn't be a level. Weight in a distant band can pull a mark far out, and the centre too.", "The U lowers the filled states of the shell that it acts on and raises the empty ones, so these figures depend on its size.", "In reality the 5f states of U are much changed by spin–orbit coupling and by correlation, which are left out, so their figures are only a rough guide.", "The shares of the highest filled and the lowest empty state are means over any states that are degenerate with them. Those within 0.3 eV can differ, since a flatter band nearby can outweigh that state.", "The rest of the states lies in shells that aren't named, such as most elements' outer s, or in no orbital, as between the atoms. Most metals' empty p shells aren't projected on, so their neighbours' counts and shares take in part of that weight.", "The empty d shell of Sr is projected on for the shares, and not for the counts.", "The d shells of Sr and U are wide enough to take in part of the neighbours' states, so their weight in the filled states can be too high.", "The remaining notes are on the crystal's structure and ground state.", "In our tests on oxides, the gap in r²SCAN with a U missed measured ones by 0.5 eV on average, and was about as often too wide as too narrow.", "With spin–orbit coupling a gap in r²SCAN+U is usually too narrow, so it needn't be nearer the real one than the gap without.", "r²SCAN+U can choose the wrong magnetic order, or give one to a crystal that really has none."], "caution": "The crystal's structure or ground state is in some doubt; see the notes after the results.", "structure": {"cell": {"a": 5.793, "b": 5.839, "c": 10.008, "beta": 125.15}, "sites": [["Sr", "4e", 0.2402, 0.0365, 0.7486], ["Co", "2a", 0, 0, 0], ["U", "2d", 0.5, 0, 0.5], ["O", "4e", 0.1773, 0.2111, 0.4618], ["O", "4e", 0.2476, 0.7164, 0.4578], ["O", "4e", 0.3285, 0.0203, 0.252]], "relaxed_in": "r²SCAN+U (U = 2.3 eV on Co and 1 eV on uranium)", "starting_structure": "a calculated one from the Materials Project"}, "values": {"filled_shells": {"Co 3d": {"electrons_per_atom": 7.1, "centre_eV": -2.66, "lower_mark_eV": -5.0, "upper_mark_eV": -0.3}, "U 6d": {"electrons_per_atom": 1.8, "centre_eV": -3.84, "lower_mark_eV": -4.9, "upper_mark_eV": -2.6}, "U 5f": {"electrons_per_atom": 2.4, "centre_eV": -2.47, "lower_mark_eV": -3.8, "upper_mark_eV": -0.8}, "O 2p": {"electrons_per_atom": 4.9, "centre_eV": -2.71, "lower_mark_eV": -4.5, "upper_mark_eV": -1.1}}, "shares_within_0.3_eV_of_the_valence_band_top_percent": {"Co 3d": 45, "O 2p": 42, "U 5f": 8, "Sr 4d": 1, "the rest": 4}, "shares_within_0.3_eV_of_the_conduction_band_bottom_percent": {"U 5f": 98, "Sr 4d": 1}, "shares_of_the_highest_filled_state_percent": {"O 2p": 52, "Co 3d": 30, "U 5f": 11, "Sr 4d": 1, "the rest": 6}, "shares_of_the_lowest_empty_state_percent": {"U 5f": 98, "Sr 4d": 1}}, "ground_state": {"method": "r²SCAN+U", "program": "dft", "energy_above_hull_meV_per_atom": 12, "magnetic_order": "antiferromagnetic"}, "notes_on_the_results": {"notes": ["The remaining notes are on the crystal's structure and ground state.", "The electrons with a U may settle in several states, and this is the lowest that a search found in this cell."]}, "run_times": {"this_property": ["r²SCAN+U single point with density of states, 2 runs (20 atoms, 75 k-points, 700-point k-mesh for the density of states, spin-polarised): 3.1 to 7.0 min each on 16 vCPUs (AMD EPYC).", "Of these, the runs added for the analysis of the shells (methods run: r²SCAN+U) used 50 vCPU-minutes.", "Of these, the runs added for the analysis of the band edges (methods run: r²SCAN+U) used 1.9 vCPU-hours.", "A calculation may also rest on runs that weren't added for it."]}}